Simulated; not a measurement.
{"formula": "BaNiCuGe", "space_group": "R3m", "property": "Bader charges", "method": {"name": "r²SCAN, with Bader's analysis of the density", "program": "our DFT code", "known_error": "In our tests on over 100 crystals, our DFT code's and VASP's mean charges of an element differed by 0.01 e in the median, and by about 0.3 e at most, in perchlorates, where our DFT code's match a calculation with all the electrons."}, "notes": ["A Bader charge is not an oxidation state: in a salt it's usually smaller, and in an alloy it also counts how the atoms share the space.", "Our own script averages the atoms' charges, and gives any maximum of the density on a bond between two like atoms of a non-metal or metalloid to those atoms.", "Electrons between the atoms, as in an electride, count as an atom's unless the density has a maximum there."], "values": {"mean_charges_e": {"Ba": 1.19, "Ni": -0.35, "Cu": -0.26, "Ge": -0.58}, "mean_basin_volumes_Å3": {"Ba": 28.9, "Ni": 17.6, "Cu": 16.8, "Ge": 22.3}}, "structure": {"cell": {"a": 4.147, "c": 17.233}, "sites": [["Ba", "3a", 0, 0, 0], ["Ni", "3a", 0, 0, 0.4954], ["Cu", "3a", 0, 0, 0.8106], ["Ge", "3a", 0, 0, 0.1928]], "relaxed_in": "r²SCAN", "starting_structure": "a calculated one from the Alexandria database"}, "ground_state": {"method": "r²SCAN", "program": "our DFT code", "energy_above_hull_meV_per_atom": 110, "magnetic_order": "none"}, "run_times": {"this_property": ["Our DFT code, r²SCAN single point with Bader charges (4 atoms, 2,560 k-points): 66 s on 4 vCPUs (Intel Xeon)."]}}